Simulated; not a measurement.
{"formula": "SnF2", "space_group": "P4_12_12", "property": "orbital make-up of the electronic states", "method": {"name": "r²SCAN, with Löwdin's projections of the states", "program": "our DFT code", "known_error": "In our tests on 61 crystals, our DFT code and VASP agreed within 0.05 eV on a centre and 1 point on a share nine times in ten, but another choice of orbitals often changes a share by 10 to 60% of itself, and typically moves a centre by 0.1 eV, or by 0.3 for an early metal's d and 0.7 for a metal's p."}, "notes": ["Our DFT code projects the states on free atoms' orbitals, made orthogonal by Löwdin's method, and our own script averages over energy, so counts and shares are approximate.", "A shell's centre is the mean energy of the middle 80% of its filled states, over all its element's atoms, and its marks are the means around their 10% and 90% points. Its count includes its share of the bonds, so a formally empty shell has one too.", "What a shell has below the lowest energy that is counted, as in the 2s bands of N, O and F, is left out, so its count can be short.", "Energies are from the valence-band top, and states are counted down to −12 eV, or −17 for Sn 5s. A shell may have gaps between its marks, so its centre is a mean and needn't be a level. Weight in a distant band can pull a mark far out, and the centre too.", "The shares of the highest filled and the lowest empty state are means over any states that are degenerate with them. Those within 0.3 eV can differ, since a flatter band nearby can outweigh that state.", "The rest of the states lies in shells that aren't named, such as most elements' outer s, or in no orbital, as between the atoms.", "These states are calculated without spin–orbit coupling, which would split Sn 5p.", "The remaining notes are on the crystal's structure and ground state.", "A real form can lie above another if it is made at high pressure or temperature. DFT can also misrank two forms, as r²SCAN puts rutile above anatase, and hcp Co above bcc.", "The gap of a halide in r²SCAN is typically 25 to 35% too narrow, by our tests."], "structure": {"cell": {"a": 5.056, "c": 8.594}, "sites": [["Sn", "4a", 0.0024, 0.0024, 0], ["F", "8b", 0.1349, 0.2789, 0.6569]], "relaxed_in": "r²SCAN", "starting_structure": "a calculated one from the Materials Project"}, "values": {"filled_shells": {"Sn 5s": {"electrons_per_atom": 1.7, "centre_eV": -3.29, "lower_mark_eV": -7.8, "upper_mark_eV": -0.5}, "Sn 5p": {"electrons_per_atom": 0.9, "centre_eV": -3.42, "lower_mark_eV": -5.8, "upper_mark_eV": -0.6}, "F 2p": {"electrons_per_atom": 5.6, "centre_eV": -4.21, "lower_mark_eV": -6.3, "upper_mark_eV": -2.9}}, "shares_within_0.3_eV_of_the_valence_band_top_percent": {"Sn 5s": 50, "F 2p": 26, "Sn 5p": 23, "the rest": 1}, "shares_within_0.3_eV_of_the_conduction_band_bottom_percent": {"Sn 5p": 80, "F 2p": 7, "Sn 5s": 2, "the rest": 10}, "shares_of_the_highest_filled_state_percent": {"Sn 5s": 52, "Sn 5p": 24, "F 2p": 23, "the rest": 1}, "shares_of_the_lowest_empty_state_percent": {"Sn 5p": 81, "F 2p": 6, "Sn 5s": 2, "the rest": 11}}, "ground_state": {"method": "r²SCAN", "program": "our DFT code", "energy_above_hull_meV_per_atom": 8, "magnetic_order": "none"}, "notes_on_the_results": {"notes": ["The remaining notes are on the crystal's structure and ground state.", "The crystal lies 8 meV per atom above another structure of this formula, one from our own calculations in space group Pbcn."]}, "run_times": {"this_property": ["Our DFT code, r²SCAN single point with density of states (12 atoms, 75 k-points, 847-point k-mesh for the density of states): 14 s on 16 vCPUs (AMD EPYC)."]}}